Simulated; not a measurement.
{"formula": "Hf4NiP", "space_group": "P4/mcc", "property": "electric field gradients and quadrupole couplings", "method": {"name": "r²SCAN", "program": "our DFT code", "known_error": "In our tests on 74 crystals, 83 quadrupole couplings of various elements lay typically 10% from the measured ones, and within 25% four times in five, though small ones can be far off."}, "notes": ["The gradients are for atoms at rest. Vzz is the tensor's principal value of largest size. A coupling is the size of eQVzz/h, for the isotope's tabulated quadrupole moment Q (Stone, IAEA, INDC(NDS)-0833, 2021).", "Spin–orbit coupling is left out, which can move the gradients at and beside Hf. In our tests it moved some heavy elements' by next to nothing, and Bi's in Bi₂Se₃ by over half.", "The gradient at Ni is less sure than the known error says. In our repeats of gradients over 0.3 × 10²¹ V/m² that passed our other checks, our DFT code's and VASP's sizes differed by over a quarter at 17 of 48 sites of Ni and 12 of 44 of Ir, against 4% of all others."], "caution": "Some of these results are doubtful; see the notes after them.", "values": {"sites": {"Hf": {"Vzz_1e21_V_per_m2": 7.92, "asymmetry": 0.18, "Vzz_axis": "at right angles to c", "isotope": "177Hf", "quadrupole_coupling_size_MHz": 646, "highest_NQR_line_MHz": 138}, "Ni": {"Vzz_1e21_V_per_m2": 3.16, "asymmetry": 0.0, "isotope": "61Ni", "quadrupole_coupling_size_MHz": 12.4, "highest_NQR_line_MHz": 6.19}, "P": {"Vzz_1e21_V_per_m2": 7.5, "asymmetry": 0.0}}}, "structure": {"cell": {"a": 6.378, "c": 5.25}, "sites": [["Hf", "8m", 0.1575, 0.3366, 0], ["Ni", "2a", 0, 0, 0.25], ["P", "2c", 0.5, 0.5, 0.25]], "relaxed_in": "r²SCAN", "starting_structure": "a calculated one from the Materials Project"}, "ground_state": {"method": "r²SCAN", "program": "our DFT code", "energy_above_hull_meV_per_atom": 64, "magnetic_order": "none"}, "notes_on_the_results": {"notes": ["At Ni and P, a coarser mesh of k-points may change the gradient by up to a quarter, or by 0.04 × 10²¹ V/m² where it is small."]}, "run_times": {"this_property": ["Our DFT code, r²SCAN single point with electric field gradients (12 atoms, 864 k-points): 16 s on 16 vCPUs (AMD EPYC).", "Our DFT code, r²SCAN single point with electric field gradients (12 atoms, 432 k-points): 28 s on 4 vCPUs (AMD EPYC).", "Together these used 6.1 vCPU-minutes."]}}